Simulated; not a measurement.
{"formula": "LiAlSe2", "space_group": "Pna2_1", "property": "phonon spectrum", "method": {"name": "harmonic phonons by finite displacements in r²SCAN", "program": "The DFT code for the forces and phonopy 4.13 for the interpolation, with our own scripts for the force constants and sums", "known_error": "In our tests of r²SCAN on insulators without moments, the highest optical frequency at Γ, without any longitudinal shift, was typically 1.3% from the measured one (91 crystals) and the entropy at 298 K 1.2% (62), with nine in ten within about 6 and 4%, but one soft polar mode was 30% too low."}, "notes": ["The force constants are from frozen waves at 8 distinct wavevectors, on a superlattice that is at least 13 Å across.", "The LO–TO splitting is from Born charges and ε∞ found by perturbation theory with r²SCAN.", "The optical frequencies at Γ are without the shift of the longitudinal modes.", "The sums over the modes are given whether or not the crystal survives to each temperature, and leave out anharmonicity and thermal expansion.", "An instability between the calculated wavevectors could be missed, as could a weak one to a uniform strain.", "The Debye temperature is that of a Debye spectrum with the same mean frequency, and can lie far from the usual one, which rests on the sound waves.", "The dispersion's lines are in the reciprocal axes of the conventional cell, and run from Γ up to the wave that doubles the primitive cell. A point with * is interpolated, which is least sure for the lowest branches, and can make a real mode imaginary. At ζ = 0 the longitudinal modes have their shift for that direction.", "Wavevectors q are in the reciprocal axes of the conventional cell.", "The remaining notes are on the crystal's structure and ground state.", "The gap in r²SCAN is typically 20 to 30% too narrow, by our tests."], "structure": {"cell": {"a": 6.855, "b": 8.284, "c": 6.563}, "sites": [["Li", "4a", 0.0865, 0.1221, 0], ["Al", "4a", 0.0733, 0.626, 0.0037], ["Se", "4a", 0.0644, 0.616, 0.3692], ["Se", "4a", 0.0943, 0.1369, 0.39]], "relaxed_in": "r²SCAN", "starting_structure": "a measured one from the Crystallography Open Database"}, "values": {"has_imaginary_modes": false, "highest_frequency_cm-1": 421, "optical_frequencies_at_gamma_cm-1": [60, 64, 65, 77, 85, 91, 92, 100, 103, 106, 108, 116, 129, 134, 135, 141, 144, 165, 184, 197, 215, 303, 304, 309, 314, 316, 318, 320, 322, 324, 324, 325, 329, 331, 334, 340, 342, 344, 364, 368, 375, 379, 380, 383, 388], "highest_longitudinal_frequency_at_gamma_cm-1": 421, "frequencies_at_zone_boundary_cm-1": {"q = (0, 1/2, 0)": [48, 48, 49, 49, 70, 70, 75, 75, 97, 97, 99, 99, 112, 112, 122, 122, 127, 127, 139, 139, 173, 173, 207, 207, 303, 303, 311, 311, 318, 318, 324, 324, 324, 324, 328, 328, 334, 334, 341, 341, 364, 364, 366, 366, 373, 373, 412, 412], "q = (0, 0, 1/2)": [48, 48, 51, 51, 67, 67, 71, 71, 82, 82, 97, 97, 114, 114, 117, 117, 119, 119, 143, 143, 180, 180, 207, 207, 307, 307, 307, 307, 320, 320, 323, 323, 325, 325, 326, 326, 333, 333, 340, 340, 384, 384, 389, 389, 395, 395, 396, 396], "q = (1/2, 0, 0)": [50, 50, 52, 52, 65, 65, 74, 74, 91, 91, 101, 101, 108, 108, 112, 112, 131, 131, 141, 141, 175, 175, 205, 205, 303, 303, 310, 310, 315, 315, 319, 319, 324, 324, 329, 329, 337, 337, 341, 341, 364, 364, 384, 384, 390, 390, 400, 400], "q = (1/2, 1/2, 0)": [53, 53, 58, 58, 74, 74, 79, 79, 97, 97, 100, 100, 107, 107, 113, 113, 134, 134, 135, 135, 169, 169, 205, 205, 303, 303, 310, 310, 316, 316, 320, 320, 324, 324, 329, 329, 335, 335, 337, 337, 367, 367, 374, 374, 391, 391, 402, 402], "q = (0, 1/2, 1/2)": [55, 55, 60, 60, 66, 66, 76, 76, 94, 94, 100, 100, 107, 107, 117, 117, 124, 124, 136, 136, 174, 174, 207, 207, 306, 306, 308, 308, 318, 318, 323, 323, 326, 326, 328, 328, 331, 331, 339, 339, 376, 376, 385, 385, 392, 392, 404, 404], "q = (1/2, 0, 1/2)": [60, 60, 60, 60, 79, 79, 79, 79, 87, 87, 87, 87, 104, 104, 104, 104, 127, 127, 127, 127, 195, 195, 195, 195, 306, 306, 306, 306, 318, 318, 318, 318, 326, 326, 326, 326, 336, 336, 336, 336, 388, 388, 388, 388, 406, 406, 406, 406], "q = (1/2, 1/2, 1/2)": [62, 62, 62, 62, 76, 76, 82, 82, 96, 96, 98, 98, 105, 105, 106, 106, 124, 124, 127, 127, 188, 188, 192, 192, 306, 306, 308, 308, 317, 317, 320, 320, 326, 326, 327, 327, 333, 333, 334, 334, 386, 386, 393, 393, 398, 398, 403, 403]}, "dispersion_cm-1": {"(ζ, 0, 0)": {"ζ = 0": [0, 0, 0, 60, 64, 65, 77, 85, 91, 92, 100, 103, 106, 108, 117, 129, 134, 135, 141, 144, 165, 184, 197, 215, 303, 304, 309, 314, 316, 318, 322, 322, 324, 325, 325, 329, 331, 340, 342, 344, 364, 368, 375, 376, 380, 383, 387, 405], "ζ = 1/4*": [26, 30, 49, 63, 64, 72, 74, 79, 83, 89, 97, 98, 102, 109, 115, 128, 131, 138, 141, 141, 170, 180, 199, 212, 303, 303, 309, 313, 316, 316, 320, 321, 324, 325, 327, 330, 334, 338, 342, 342, 364, 369, 377, 378, 387, 390, 391, 403], "ζ = 1/2": [50, 50, 52, 52, 65, 65, 74, 74, 91, 91, 101, 101, 108, 108, 112, 112, 131, 131, 141, 141, 175, 175, 205, 205, 303, 303, 310, 310, 315, 315, 319, 319, 324, 324, 329, 329, 337, 337, 341, 341, 364, 364, 384, 384, 390, 390, 400, 400]}, "(0, ζ, 0)": {"ζ = 0": [0, 0, 0, 60, 64, 65, 77, 85, 91, 92, 100, 103, 106, 109, 116, 129, 134, 135, 141, 144, 165, 184, 197, 215, 303, 304, 311, 313, 316, 318, 320, 324, 324, 325, 328, 329, 331, 334, 340, 344, 358, 368, 368, 379, 380, 383, 388, 421], "ζ = 1/4*": [25, 25, 40, 63, 65, 72, 73, 81, 87, 93, 100, 107, 108, 110, 119, 125, 130, 132, 140, 143, 167, 180, 201, 213, 303, 303, 311, 313, 317, 318, 321, 324, 324, 326, 327, 329, 333, 334, 341, 343, 359, 366, 370, 373, 375, 377, 400, 419], "ζ = 1/2": [48, 48, 49, 49, 70, 70, 75, 75, 97, 97, 99, 99, 112, 112, 122, 122, 127, 127, 139, 139, 173, 173, 207, 207, 303, 303, 311, 311, 318, 318, 324, 324, 324, 324, 328, 328, 334, 334, 341, 341, 364, 364, 366, 366, 373, 373, 412, 412]}, "(0, 0, ζ)": {"ζ = 0": [0, 0, 0, 60, 64, 65, 77, 85, 91, 92, 100, 103, 106, 108, 116, 129, 134, 135, 141, 144, 165, 184, 197, 215, 303, 307, 309, 313, 318, 320, 321, 322, 324, 324, 325, 329, 334, 338, 340, 342, 364, 367, 375, 379, 380, 383, 388, 409], "ζ = 1/4*": [27, 29, 55, 60, 61, 69, 75, 79, 81, 82, 88, 105, 107, 113, 118, 121, 125, 136, 138, 145, 172, 190, 194, 214, 305, 306, 308, 309, 319, 321, 321, 323, 325, 325, 325, 327, 333, 336, 340, 342, 374, 377, 383, 384, 384, 389, 392, 405], "ζ = 1/2": [48, 48, 51, 51, 67, 67, 71, 71, 82, 82, 97, 97, 114, 114, 117, 117, 119, 119, 143, 143, 180, 180, 207, 207, 307, 307, 307, 307, 320, 320, 323, 323, 325, 325, 326, 326, 333, 333, 340, 340, 384, 384, 389, 389, 395, 395, 396, 396]}}, "density_of_states": {"bin_width_cm-1": 25, "percent_of_modes": [0, 2, 11, 11, 11, 7, 1, 4, 3, 0, 0, 0, 20, 13, 3, 10, 4]}, "mean_frequency_cm-1": 226, "mean_frequency_by_element_cm-1": {"Li": 312, "Al": 315, "Se": 139}, "debye_temperature_of_the_mean_frequency_K": 434, "widest_gap_cm-1": 87, "branch_groups": [{"branches": 20, "range_cm-1": [0, 145], "kinetic_energy_percent": {"Se": 86, "Al": 11}}, {"branches": 4, "range_cm-1": [165, 215], "kinetic_energy_percent": {"Se": 96}}, {"branches": 16, "range_cm-1": [302, 344], "kinetic_energy_percent": {"Li": 61, "Al": 25, "Se": 14}}, {"branches": 8, "range_cm-1": [358, 421], "kinetic_energy_percent": {"Al": 72, "Li": 19}}], "zero_point_energy_meV_per_atom": 42.1, "vibrational_free_energy_meV_per_atom": {"50 K": 42, "100 K": 38, "200 K": 22, "298 K": -4, "600 K": -124, "1000 K": -341}, "vibrational_entropy_J_per_K_mol_atoms": {"50 K": 3.6, "100 K": 9.9, "200 K": 21.0, "298 K": 29.3, "600 K": 45.7, "1000 K": 58.1}, "isochoric_heat_capacity_J_per_K_mol_atoms": {"50 K": 6.3, "100 K": 12.3, "200 K": 19.4, "298 K": 22.1, "600 K": 24.2, "1000 K": 24.7}, "isochoric_specific_heat_at_298_K_J_per_g_K": 0.461, "mean_on_site_force_constant_N_per_m": {"Li": 41, "Al": 176, "Se": 127}, "rms_displacement_along_one_axis_at_298_K_Å": {"Li": 0.152, "Al": 0.105, "Se": 0.112}, "rms_displacement_along_one_axis_at_0_K_Å": {"Li": 0.094, "Al": 0.053, "Se": 0.046}, "rms_displacement_by_axis_at_298_K_Å": {"Li": {"a": 0.153, "b": 0.147, "c": 0.155}, "Al": {"a": 0.104, "b": 0.106, "c": 0.106}, "Se": {"a": 0.115, "b": 0.11, "c": 0.111}}}, "ground_state": {"method": "r²SCAN", "program": "dft", "energy_above_hull_meV_per_atom": 0, "magnetic_order": "none"}, "notes_on_the_results": {"notes": ["The zone's boundary is listed only where a wave doubles the cell. The softest mode there has 83% of its kinetic energy on Se and 14% on Al, and moves the atoms mostly along c."]}, "run_times": {"this_property": ["r²SCAN single point, 25 runs (16 atoms, 32 k-points): 22 to 31 s each on 4 vCPUs (AMD EPYC), summing to 11 min.", "r²SCAN single point, 84 runs (32 atoms, 16 k-points): 11 to 23 s each on 16 vCPUs, summing to 25 min.", "r²SCAN DFPT permittivity and Born charges with their ground state (16 atoms, 36 k-points, further k-points of its own for the field's response): 33 s on 16 vCPUs (AMD EPYC).", "phonopy, phonon spectrum and thermal properties from given force constants (16 atoms): 4 s on 4 vCPUs (AMD EPYC).", "phonopy, phonon density of states from given force constants (16 atoms): 3 s on 4 vCPUs (AMD EPYC).", "phonopy, phonon dispersion from given force constants (16 atoms): 2 s on 4 vCPUs (AMD EPYC).", "Together these used 7.6 vCPU-hours."]}}